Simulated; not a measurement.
{"formula": "La2Cu2P3", "space_group": "C2/m", "property": "plasma frequency and Fermi velocity", "method": {"name": "r²SCAN", "program": "The DFT code and BoltzTraP2 26.3.1", "known_error": "In our tests on 28 metals, its plasma frequencies missed the measured ones by 13% in the median and were mostly too high, most of all in the magnets Fe and FeSn, at 1.7 and 2.6 times the measured."}, "notes": ["BoltzTraP2 interpolated the bands from 574 irreducible k-points. The sums over the Fermi surface are at 300 K, without spin–orbit coupling. The plasma frequency is Drude's, unscreened. All electrons are taken to have one mean free path λ, which isn't calculated. Correlations that make electrons heavier are left out."], "caution": "Some of these results are doubtful; see the notes after them.", "structure": {"cell": {"a": 15.296, "b": 4.099, "c": 11.359, "beta": 126.9}, "sites": [["La", "4i", 0.1057, 0, 0.4368], ["La", "4i", 0.2389, 0, 0.8428], ["Cu", "4i", 0.084, 0, 0.1416], ["Cu", "4i", 0.4544, 0, 0.1777], ["P", "4i", 0.105, 0, 0.9517], ["P", "4i", 0.3503, 0, 0.7064], ["P", "4i", 0.4308, 0, 0.3794]], "relaxed_in": "r²SCAN", "starting_structure": "a calculated one from the Alexandria database"}, "values": {"plasma_frequency_eV": 0.37, "rms_fermi_velocity_1e5_m_per_s": 2.11, "resistivity_times_mean_free_path_1e-16_ohm_m2": 838, "lowest_plasma_frequency_eV": 0.25, "highest_plasma_frequency_eV": 0.45, "resistivity_times_mean_free_path_along_best_axis_1e-16_ohm_m2": 561, "resistivity_times_mean_free_path_along_worst_axis_1e-16_ohm_m2": null}, "ground_state": {"method": "r²SCAN", "program": "dft", "energy_above_hull_meV_per_atom": 19, "magnetic_order": "none"}, "notes_on_the_results": {"notes": ["The plasma frequency is 0.45 eV along b, 0.37 at 8° from the normal to the ab plane and 0.25 at 8° from a, with a root mean square of 0.37. On their own k-mesh, these sums have 0.023 states per eV and atom at the Fermi level.", "The resistivity times λ is 561 × 10⁻¹⁶ Ω m² along b, 850 at 13° from the normal to the ab plane and 1600 at 13° from a, with a harmonic mean of 838. A product of over 999 isn't given as a value, since it is only rough, and the k-mesh's noise can make it far too low.", "In this method it has few carriers, whose number rests on a slight overlap of the bands, so these figures are only rough.", "The remaining notes are on the crystal's structure and ground state.", "The ground state's bands, in r²SCAN, touch or overlap only slightly, and that functional can close a real gap."]}, "run_times": {"this_property": ["r²SCAN single point with band energies, 5 runs (14 atoms, 180 k-points): from 16 s (bands at 88 k-points) to 36 s (bands at 574 k-points) on 16 vCPUs (AMD EPYC), summing to 2.1 min.", "BoltzTraP2, band interpolation and Boltzmann transport, 3 runs (14 atoms, 5 bands): from 2 s (205 irreducible k-points) to 4 s (88 irreducible k-points) on 4 vCPUs (Intel Xeon), summing to 9 s.", "Together these used 35 vCPU-minutes."]}}